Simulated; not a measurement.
{"formula": "CuIn2PS2", "space_group": "I-4m2", "property": "infrared spectrum", "method": {"name": "r²SCAN, from the harmonic vibrations at Γ and the Born charges", "program": "dft", "known_error": "In our tests of r²SCAN on 200 measured infrared and Raman lines of 41 crystals, half of the frequencies were within 1.6% and nine in ten within 7%, soft ones worst, but no intensity was compared with a measurement."}, "notes": ["By symmetry, the optical modes are 2A1, seen in Raman spectra alone; and 3B2 + 5E, seen in both Raman and infrared spectra.", "Only a few kinds of bond are examined in naming a mode's motion, so it may also stretch others.", "The lines are at their harmonic, transverse frequencies. Stability away from Γ wasn't calculated. Intensities are areas, averaged over directions and for a mole of the formula as it's written. A relative one has the largest as 100, and is null where symmetry forbids the line. Brackets give the direction of the field that is absorbed. Only the main shares of the kinetic energy are given.", "The remaining notes are on the crystal's structure and ground state.", "r²SCAN puts Cu's and Ag's filled d levels too high, so such a compound's gap is typically 0.6 to 1.1 eV too narrow, and can close."], "caution": "Some of these results are doubtful; see the notes after them.", "values": {"infrared_active_lines": 8, "strongest_line_cm-1": null}, "structure": {"cell": {"a": 4.039, "c": 16.707}, "sites": [["Cu", "2a", 0, 0, 0], ["In", "4e", 0, 0, 0.3409], ["P", "2c", 0, 0.5, 0.25], ["S", "4f", 0, 0.5, 0.5699]], "relaxed_in": "r²SCAN", "starting_structure": "a calculated one, made by putting other elements into a structure from the Materials Project or the Crystallography Open Database and relaxing it with the learned potential PET-OMat"}, "ground_state": {"method": "r²SCAN", "program": "dft", "energy_above_hull_meV_per_atom": 16, "magnetic_order": "none"}, "notes_on_the_results": {"notes": ["In r²SCAN the least direct gap is only 0.22 eV, under our limit of 0.3 eV, below which the response to a field may not be converged. So the spectrum's numbers are only as calculated, and none but the number of lines counts as a value.", "The Born charges, as means over directions and each element's atoms, are 1.05 for Cu, 2.73 for In, −2.42 for P and −2.05 for S. A line's dipole needn't follow from the mean Born charges, since their principal values run from −2.95 to −1.32 for S.", "The highest longitudinal wave lies at 347 cm⁻¹."]}, "run_times": {"this_property": ["r²SCAN DFPT Γ-point phonons, permittivity and Born charges with their ground state (6 atoms, 400 k-points, 4,800-point k-mesh for the density and further k-points of its own for the field's response): 73 s on 16 vCPUs (AMD EPYC)."]}}